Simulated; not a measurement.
{"formula": "V9GaGe2", "space_group": "Pmmm", "property": "Bader charges", "method": {"name": "r²SCAN, with Bader's analysis of the density", "program": "our DFT code", "known_error": "In our tests on over 100 crystals, our DFT code's and VASP's mean charges of an element differed by 0.01 e in the median, and by about 0.3 e at most, in perchlorates, where our DFT code's match a calculation with all the electrons."}, "notes": ["Sites are numbered by element in the order of the structure's list, and are given only where an element's atoms differ by 0.05 e or more.", "A Bader charge is not an oxidation state: in a salt it's usually smaller, and in an alloy it also counts how the atoms share the space.", "Our own script averages the atoms' charges, and gives any maximum of the density on a bond between two like atoms of a non-metal or metalloid to those atoms.", "Electrons between the atoms, as in an electride, count as an atom's unless the density has a maximum there.", "The remaining notes are on the crystal's structure and ground state.", "r²SCAN can give a metal moments that are too large, or that the real one lacks, and can choose the wrong order."], "caution": "The crystal's structure or ground state is in some doubt; see the notes after the results.", "values": {"mean_charges_e": {"V": 0.45, "Ga": -1.18, "Ge": -1.42}, "charges_of_unlike_sites_e": {"V1": 0.48, "V2": 0.42, "V3": 0.46, "V4": 0.45, "V5": 0.44, "V6": 0.45, "V7": 0.43}, "mean_basin_volumes_Å3": {"V": 11.9, "Ga": 17.2, "Ge": 18.4}}, "structure": {"cell": {"a": 4.758, "b": 4.758, "c": 14.248}, "sites": [["V", "2i", 0.2461, 0, 0], ["V", "2n", 0, 0.2473, 0.5], ["V", "2t", 0.5, 0.5, 0.0839], ["V", "2t", 0.5, 0.5, 0.2497], ["V", "2t", 0.5, 0.5, 0.4166], ["V", "4u", 0, 0.2473, 0.1646], ["V", "4w", 0.2498, 0, 0.3326], ["Ga", "2r", 0, 0.5, 0.3324], ["Ge", "1d", 0.5, 0, 0.5], ["Ge", "1e", 0, 0.5, 0], ["Ge", "2s", 0.5, 0, 0.1656]], "relaxed_in": "r²SCAN", "starting_structure": "a calculated one from the Materials Project"}, "ground_state": {"method": "r²SCAN", "program": "our DFT code", "energy_above_hull_meV_per_atom": 17, "magnetic_order": "antiferromagnetic", "kind_of_order_is_decided_in_this_method": false}, "notes_on_the_results": {"notes": ["The remaining notes are on the crystal's structure and ground state.", "The magnetic order is undecided, since the lowest states are too close to rank with confidence.", "In its magnetic order, a distortion shifts atoms by up to 0.01 Å, which is averaged out in the structure that is given."]}, "run_times": {"this_property": ["Our DFT code, r²SCAN single point with Bader charges (48 atoms, 144 k-points, spin-polarised): 18 min on 16 vCPUs (Intel Xeon)."]}}